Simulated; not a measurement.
{"formula": "Rb2UI5Cl", "space_group": "I4mm", "property": "magnetic ground state among collinear orders", "method": {"name": "r²SCAN+U (U = 1 eV on uranium)", "program": "dft", "known_error": "On oxides and halides of Ce and uranium we have tested it on only two measured magnets, which are too few to give its error."}, "notes": ["The moments are spins alone, and a site's is that within a sphere whose radius is about 0.4 of its atom's shortest bond.", "The values with spin–orbit coupling rest on a further run, with no atom moved and the spins started along c. All the others leave it out. A small change in an actinide's spin doesn't show that the coupling matters little.", "The moments on uranium are the spins alone, without the orbital moment, which opposes the spin and is usually as large or larger. The real moments on uranium, and their order, may be quite different, or they may vanish.", "In our tests on UO₂, CeO₂ and CeF₃, the gap in r²SCAN+U was about 1 to 3 eV too narrow (against the measured gaps in Chen and Kaltsoyannis, J. Phys. Chem. C 126, 11426, 2022; Lukens et al., Chemical Science, 2023; and Itoh et al., Journal of Luminescence, 2009)."], "caution": "Some of these results are doubtful; see the notes after them.", "structure": {"cell": {"a": 8.456, "c": 11.446}, "sites": [["Rb", "4b", 0, 0.5, 0], ["U", "2a", 0, 0, 0.2456], ["I", "2a", 0, 0, 0.5093], ["I", "8c", 0.2522, 0.2522, 0.2528], ["Cl", "2a", 0, 0, 0.018]], "relaxed_in": "r²SCAN+U (U = 1 eV on uranium)", "starting_structure": "a calculated one from the Alexandria database"}, "values": {"magnetic_order": "antiferromagnetic", "kind_of_order_is_decided_in_this_method": false, "net_moment_μB_per_formula_unit": 0.0, "site_moments_μB": {"U": [1.91, -1.91]}, "with_spin_orbit": {"sizes_of_spin_moments_μB": {"U": 1.78}}, "without_it_on_the_same_k_points": {"sizes_of_spin_moments_μB": {"U": 1.91}}, "list_of_orders": [{"order": "the ground state's order (spins opposed in half of the U–U pairs at 8.28 Å)", "energy_meV_per_magnetic_atom": -0.4}, {"order": "parallel spins", "energy_meV_per_magnetic_atom": 0}, {"order": "spins opposed in all of the U–U pairs at 8.28 Å", "energy_meV_per_magnetic_atom": 0.2}, {"order": "no moments", "energy_meV_per_magnetic_atom": 1187}]}, "ground_state": {"method": "r²SCAN+U", "program": "dft", "energy_above_hull_meV_per_atom": 32}, "notes_on_the_results": {"notes": ["By their coarse meshes of k-points, the list's energies can be several meV off.", "The magnetic order is undecided, since the lowest states are too close to rank with confidence. One of them has a net moment of 2.0 μB per formula unit, and the values are for another. Spins are opposed in half of the U–U pairs at 8.28 Å and in all at 8.46 Å. The spins form alternating (110) layers, 6.0 Å apart. With its spins parallel, the net moment is 2.00 μB per formula unit, which counts the spin outside the spheres too. The spins lie 8.3 Å or more apart and hardly couple, so they would be paramagnetic at all but the lowest temperatures.", "This is the lowest state found from four collinear starts. The list's distances and energies, per U, are from rougher runs with fewer k-points, on the structure relaxed from parallel spins. With the full k-points, and relaxed only where that promised a gain, this state lies 0.4 meV per U below parallel spins. Relaxing this order promised next to no gain, so its structure is the one to which the parallel start relaxed.", "The electrons with a U may settle in several states, and this is the lowest that a search found in this cell. A run that starts from free atoms' orbitals, with high parallel spins, ends instead in another insulating state. That lies 31 meV per atom above the lowest state that a search of the orbitals finds, with both on a starting guess that a learned potential had relaxed and DFT hadn't."]}}